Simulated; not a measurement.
{"formula": "HfPdGa2", "space_group": "P4/mmm", "property": "plasma frequency and Fermi velocity", "method": {"name": "r²SCAN", "program": "The DFT code and BoltzTraP2 26.3.1", "known_error": "In our tests on 28 metals, its plasma frequencies missed the measured ones by 13% in the median and were mostly too high, most of all in the magnets Fe and FeSn, at 1.7 and 2.6 times the measured."}, "notes": ["BoltzTraP2 interpolated the bands from 292 irreducible k-points. The sums over the Fermi surface are at 300 K, without spin–orbit coupling. The plasma frequency is Drude's, unscreened. All electrons are taken to have one mean free path λ, which isn't calculated. Correlations that make electrons heavier are left out."], "caution": "The crystal's structure or ground state is in some doubt; see the notes after the results.", "structure": {"cell": {"a": 4.045, "c": 4.011}, "sites": [["Hf", "1a", 0, 0, 0], ["Pd", "1c", 0.5, 0.5, 0], ["Ga", "2e", 0, 0.5, 0.5]], "relaxed_in": "r²SCAN", "starting_structure": "a calculated one from the Alexandria database"}, "values": {"plasma_frequency_eV": 5.86, "rms_fermi_velocity_1e5_m_per_s": 7.27, "resistivity_times_mean_free_path_1e-16_ohm_m2": 10.7, "lowest_plasma_frequency_eV": 5.4, "highest_plasma_frequency_eV": 6.07, "resistivity_times_mean_free_path_along_best_axis_1e-16_ohm_m2": 10.1, "resistivity_times_mean_free_path_along_worst_axis_1e-16_ohm_m2": 12.2}, "ground_state": {"method": "r²SCAN", "program": "dft", "energy_above_hull_meV_per_atom": 78, "magnetic_order": "none"}, "notes_on_the_results": {"notes": ["The plasma frequency is 6.07 eV in the ab plane and 5.40 along c, with a root mean square of 5.86. On their own k-mesh, these sums have 0.41 states per eV and atom at the Fermi level.", "The resistivity times λ is 10.1 × 10⁻¹⁶ Ω m² in the ab plane and 12.2 along c, with a harmonic mean of 10.7.", "The remaining notes are on the crystal's structure and ground state.", "The crystal lies 78 meV per atom above another structure of this formula, one from Alexandria in space group Pnma."]}, "run_times": {"this_property": ["r²SCAN single point with band energies, 3 runs (4 atoms, 640 k-points): from 8 s (bands at 115 k-points) to 19 s (bands at 292 k-points) on 4 vCPUs, summing to 37 s.", "BoltzTraP2, band interpolation and Boltzmann transport, 2 runs (4 atoms, 3 bands): 9 s (115 irreducible k-points) and 9 s (292 irreducible k-points) on 4 vCPUs (AMD EPYC).", "Together these used 3.7 vCPU-minutes."]}}